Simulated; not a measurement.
{"formula": "K2FeIrO6", "space_group": "Fm-3m", "property": "relaxed structure and formation energy", "method": {"name": "r²SCAN+U (U = 2.5 eV on Fe)", "program": "The DFT code, and the DFT code for spin–orbit coupling, in r²SCAN's locally collinear form", "known_error": "On oxides and halides with a U in our tests, it missed measured formation enthalpies by 0.03 eV per atom and volumes by 1% on average. Its competing phases and elements may have used any of our builds. Put on one zero, their energies agreed within 0.13 meV per atom in nine of ten, but about one magnetic run in fifty ended in another state."}, "notes": ["A learned potential took the relaxation's first steps, and DFT finished it. No distortion of lower symmetry was looked for, except any that an order of spins or orbitals brings, so the crystal may be unstable against one.", "The values with spin–orbit coupling rest on a further run, with no atom moved and the spins started along c. All the others leave it out.", "The hull is built from a list of measured and predicted phases of these elements, in the same method. Most of those were relaxed by a learned potential and then loosely by DFT, which in a few left the potential's cell as it was.", "The energies of the metals with a U, and of O₂, F₂ and Cl₂, each have a shift that is fitted to measured formation enthalpies.", "The states at the Fermi level are averaged over about 0.1 eV.", "The formation energy is relative to bcc K, Fe's fitted energy, fcc Ir and O₂'s fitted energy.", "Our list of phases has no other structure of this formula, so none was compared.", "The magnetic orders were compared without spin–orbit coupling, which is strong on Ir, and can change which is lowest.", "r²SCAN+U can choose the wrong magnetic order, or give one to a crystal that really has none."], "caution": "Some of these results are doubtful; see the notes after them.", "structure": {"cell": {"a": 7.833}, "sites": [["K", "8c", 0.25, 0.25, 0.25], ["Fe", "4a", 0, 0, 0], ["Ir", "4b", 0.5, 0.5, 0.5], ["O", "24e", 0.2576, 0, 0]], "relaxed_in": "r²SCAN+U (U = 2.5 eV on Fe)", "before_relaxation": {"source": "a calculated one from the Open Quantum Materials Database", "space_group": "Fm-3m", "cell": {"a": 7.848}, "sites": [["K", "8c", 0.25, 0.25, 0.25], ["Fe", "4a", 0, 0, 0], ["Ir", "4b", 0.5, 0.5, 0.5], ["O", "24e", 0.256, 0, 0]]}}, "values": {"formation_energy_eV_per_atom": -1.352, "energy_above_hull_meV_per_atom": 40, "band_gap_eV": 0.0, "states_at_fermi_level_per_eV_per_atom": 0.42, "unenhanced_sommerfeld_coefficient_mJ_per_K2_per_mol_of_atoms": 0.99, "density_g_per_cm3": 5.84, "volume_Å3_per_atom": 12.01, "magnetic_order": "antiferromagnetic", "kind_of_order_is_decided_in_this_method": true, "net_moment_μB_per_formula_unit": 0.0, "formation_energy_with_spin_orbit_eV_per_atom": -1.361, "band_gap_with_spin_orbit_eV": 0.0, "states_at_fermi_level_with_spin_orbit_per_eV_per_atom": 0.38, "dimensions_of_bonding": 3, "is_polar": false, "nearest_neighbours_Å": {"Ir–O": 1.9, "Fe–O": 2.02, "K–O": 2.77}, "neighbours": {"K": "12 O at 2.77 Å [KO₁₂ cuboctahedron]", "Fe": "6 O at 2.02 Å [FeO₆ octahedron]", "Ir": "6 O at 1.90 Å [IrO₆ octahedron]", "O": "1 Ir at 1.90 Å, 1 Fe at 2.02 Å (Ir–O–Fe 180°) and 4 K at 2.77 Å"}, "shortest_distances_of_other_pairs_Å": {"K–Fe": 3.39, "K–Ir": 3.39, "K–K": 3.92, "Fe–Ir": 3.92}, "lowest_mixture_of_other_formulas": [{"formula": "KIrO3", "space_group": "Pn-3", "share_of_atoms": 0.375, "formation_energy_eV_per_atom": -1.316, "structure_is_from": "the Materials Project"}, {"formula": "Fe2O3", "space_group": "R-3c", "share_of_atoms": 0.25, "formation_energy_eV_per_atom": -1.703, "structure_is_from": "the Materials Project"}, {"formula": "K3IrO5", "space_group": "C2/m", "share_of_atoms": 0.225, "formation_energy_eV_per_atom": -1.405, "structure_is_from": "our own calculations"}, {"formula": "KO2", "space_group": "Immm", "share_of_atoms": 0.15, "formation_energy_eV_per_atom": -1.043, "structure_is_by_analogy": true}], "energy_above_that_mixture_meV_per_atom": 40}, "notes_on_the_results": {"notes": ["Through its 6 O, Fe shares corners with 6 Ir. Through its 6 O, Ir shares corners with 6 Fe. That count leaves out K.", "In its magnetic order, a distortion shifts atoms by up to 0.07 Å, which is averaged out in the structure that is given. Before that averaging, Fe has 6 O (3 at 1.97 and 3 at 2.07 Å).", "Occupations of the d shells' natural orbitals, out of 1 for each spin, with U = 2.5 eV on Fe: Fe, majority 0.99 × 3, 0.98 × 2 and minority 0.20 × 2, 0.15 × 3.", "The electrons with a U may settle in several states, and this is the lowest that a search found in this cell.", "The crystal comes out as a metal with its U, which suits insulators: a U favours moments, and an order of charges or orbitals that would open a gap can be missed.", "That build's U acts on slightly different orbitals, and its runs started from the ground state's moments, but not from its filling of the orbitals. The spins' common axis was held where it started, and another may be lower in energy. Of the runs with and without the coupling, the DFT code warned, as it usually does for a metal with a U, that a state with another order of spins, orbitals or charges may be lower and have a gap.", "With spin–orbit coupling, Ir's spin density can point many ways within each atom, and r²SCAN has no unique form for that. The run with it takes the locally collinear form, which follows the spin's direction at each point. The gap and Ir's spin can depend strongly on that choice, and on the code. The projected form, which is the DFT code's default and takes only the spin along one axis, tends to give narrower gaps, and the multicollinear form wider ones. None is known to be the most accurate. We haven't tested this form's energies or densities of states against another code."]}, "run_times": {"relaxation_and_ground_state": ["The learned potential PET-OMat, first guess at the structure, which DFT may not use (10 atoms): 8 s on 4 vCPUs (AMD EPYC).", "r²SCAN+U single point, 29 runs: from 8 s (10 atoms, 6×6×6 k-mesh, light settings) to 73 s (20 atoms, 49 k-points, spin-polarised, light settings) on 4 vCPUs (Intel Xeon), summing to 9.0 min.", "r²SCAN+U single point, 3 runs (spin-polarised): from 24 s (20 atoms, 512 k-points) to 2.0 min (40 atoms, 256 k-points) on 16 vCPUs (Intel Xeon), summing to 2.9 min.", "r²SCAN+U search for the lowest filling of the orbitals, 3 runs (spin-polarised, light settings): from 14 s to 38 s (both of those: 10 atoms, 3×3×3 k-mesh) on 4 vCPUs (Intel Xeon), summing to 67 s.", "r²SCAN+U relaxation, 4 runs (spin-polarised): from 11 s (10 atoms, 7×7×7 k-mesh, 5 steps) to 86 s (40 atoms, 90 k-points, 6 steps) on 16 vCPUs (Intel Xeon), summing to 2.6 min.", "r²SCAN+U single point (40 atoms, 54 k-points, spin-polarised, light settings): 42 s on 16 vCPUs (Intel Xeon).", "r²SCAN+U single point with band energies (20 atoms, 512 k-points, bands at 98 k-points, spin-polarised): 55 s on 16 vCPUs (Intel Xeon).", "r²SCAN+U single point (20 atoms, 108 k-points, with the density of states on a finer mesh, spin-polarised): 4.2 min on 4 vCPUs (Intel Xeon).", "r²SCAN+U+SOC single point (20 atoms, 108 k-points, with the density of states on a finer mesh): 90 min on 4 vCPUs (Intel Xeon).", "Together these used 8.9 vCPU-hours."]}}